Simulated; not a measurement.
{"step": "Ir(EtCp)* + O* → Ir* + cyclo[C(CH2CH3)(O)CHCHCHCH]*", "abbreviations": {"EtCp": "ethylcyclopentadienyl, C7H9"}, "face": "Ir(100)", "about": "Part of a network of reactions for the thermal atomic layer deposition of Ir on itself. The slab was cut from the crystal at rev-vdW-DF2's lattice (a = 3.859 Å), and is 7.7 Å thick, with its lowest 60% of atoms held. In rev-vdW-DF2 its surface energy is 22% above that of the lowest face that was tried, (111). In rev-vdW-DF2's tests of this slab with Cl, CO and an adatom, a finer k-mesh than the energies' moved an energy of adsorption by up to 0.009 eV (0.5%), a wider cell (where the site was the same) by 0.02 eV (0.9%), and more held layers by 0.06 eV (3.3%), where the percentages are of those energies' mean size. This face is as it was cut. A real clean Ir(100) takes on a denser, nearly hexagonal top layer, which many adsorbates undo, and which wasn't calculated.", "method": "Plane-wave PAW DFT in our DFT code. rev-vdW-DF2 made the structures and vibrations, from starts that learned potentials proposed, and r²SCAN+rVV10, optB88-vdW and RPBE are single points on those structures. optB88-vdW is close kin to rev-vdW-DF2, so their agreement shows little, and RPBE has no dispersion, so it binds large fragments too weakly. A star marks what is adsorbed. Each fragment is alone in its cell on a clean face, where a film that grows is crowded and rough. Energies are electronic, with no zero-point energy unless they say so. The slab is Ir80, with its lowest 48 atoms held, in a cell of 1.19 nm² by 27.5 Å, with a dipole correction. Its k-mesh is 2×2 shifted for structures and 3×3 shifted for energies, which are extrapolated from a Gaussian smearing of 0.2 eV. Each energy had a search for lower electronic states. rev-vdW-DF2's also tested for a magnet, and the other methods have spin only where it found one. Wavenumbers are with the slab held still, so by the reduced mass the stretch of a bond to one of its atoms is too low, by up to about half where that atom is much the lighter. Reactants and products are each at their lowest found, and apart, from runs that aren't among those timed here. Atoms count as bonded within 1.22 times the sum of their covalent radii plus 0.1 Å, and hollows of different stacking aren't told apart.", "search": "The learned potential PET-MAD began 32 scans, and refined the lowest. Another learned potential climbed from 32 copies of the lowest tops. DFT tried 1 of the lowest paths, and a lower one may exist. Moves between sites and conformers are taken to be faster than the step. One calculator jumped between all these structures, which is the likely cause of any warning on its trajectory's energy.", "known_errors": ["Against 15 barriers of small molecules on Ru, Rh, Ir and NiAl, derived from measurements (three are those of functionals that match molecular beams, one of them RPBE), the mean absolute error was 0.41 eV (46% of the mean size) in rev-vdW-DF2, 0.50 (55%) in r²SCAN+rVV10, 0.35 (39%) in optB88-vdW and 0.16 (18%) in RPBE. On average rev-vdW-DF2 put the 7 from the gas 0.56 eV (77%) too low, the 5 splittings on the surface 0.29 eV (31%) too low and the 3 recombinations 0.28 eV (22%) too high. In rev-vdW-DF2, 29 differences between them of over 0.2 eV (0.87 on average) were 58% off, and 86% had the right sign. So rev-vdW-DF2 missed our pass mark (0.2 eV and 25%, with differences under 50% off and 85% right in sign). RPBE met it. Trends between faces are barely tested. No measured case had a halogen, a precursor or a large ligand, or was on Mo or a silicide.", "In all 26 whole reactions that were checked against tabulated enthalpies (of metal halides, carbonyls and RuO₄), all four methods put the way from the gaseous precursor to the film too far uphill, by a mean 1.6 to 1.9 eV a molecule (47% to 57% of the mean size). Their spread doesn't show this error, and how it's shared among the steps is unknown.", "A random 162 steps were searched again on PET-MAD alone, about three times as hard and from another seed. In rev-vdW-DF2 its top was over 0.1 eV lower (about 14% of a typical barrier) in 24, and that much higher in 11. Only 10 of the lower ones were converged saddles that lead to the products, and those were at most 0.5 eV lower.", "As a test of the program alone, VASP made r²SCAN+rVV10 single points on the same structures for 1099 steps of smaller fragments without spin. Its barriers differed from our DFT code's by a mean 0.004 eV (0.6% of their mean size), and by at most 0.03."], "outcome": "On the lowest proposed path DFT couldn't converge this step's saddle, so the barrier is only an estimate, which may be too high or too low. The top is no stationary point: DFT relaxed it with its reacting coordinates held where PET-MAD's path was highest, and with springs on any other bond within the adsorbate that was about to part. ", "reaction_energy_eV": {"rev-vdW-DF2": 0.67, "r²SCAN+rVV10": 0.69, "optB88-vdW": 0.71, "RPBE": 1.24, "range": "0.57 eV, 69% of their mean size (0.04 eV without RPBE)", "signs": "agree"}, "in_rev-vdW-DF2": {"apart": {"Ir(EtCp)*": "Ir to 4 Ir", "O*": "O to 2 Ir", "Ir*": "Ir to 4 Ir", "cyclo[C(CH2CH3)(O)CHCHCHCH]*": "O to 2 Ir; C to 1 Ir (×4)"}, "at_the_top": {"bonds_to_the_slab_Å": {"Ir1–Ir(s)": [2.52, 2.55, 2.55, 2.57], "C14–Ir(s)": [2.17], "C16–Ir(s)": [2.35, 2.45], "O18–Ir(s)": [2.0]}, "own_bonds_Å": {"C2–C6": 1.53, "C6–C9": 1.54, "C9–C10": 1.53, "C10–C12": 1.37, "C12–C14": 1.48, "C9–C16": 1.59, "C14–C16": 1.51, "C9–O18": 1.41}, "bader_charge_e": -0.62, "bader_charges_e": {"Ir1": -0.07, "C2": 0.03, "C6": 0.05, "C9": 0.55, "C10": -0.09, "C12": -0.04, "C14": -0.1, "C16": -0.21, "O18": -0.94}, "work_function_eV": {"clean": 5.81, "with_it": 4.66}, "d_band_centre_of_the_bonded_atoms_when_clean_eV": -2.02, "largest_move_of_a_slab_atom_Å": 0.13, "wavenumbers_cm-1": "97i 44 75 81 92 105 128 154 158 205 240 260 285 371 437 502 529 574 638 686 730 748 775 836 894 911 918 925 957 988 1004 1031 1072 1082 1122 1182 1219 1257 1290 1310 1361 1417 1448 1454 1475 2919 2932 2947 2951 2963 3010 3025 3050 3081"}}, "run_times": ["a search for a fragment's poses with the learned potential PET-MAD (97 atoms): 879 s on 16 vCPUs (AMD EPYC).", "a search for a step's saddles with the learned potential PET-MAD (98 atoms): 2,893 s on 16 vCPUs (AMD EPYC).", "rev-vdW-DF2 search for a saddle and its ends in our DFT code, with the learned potential PET-MAD choosing the steps (98 atoms): 12,875 s on 16 vCPUs (Intel Xeon).", "rev-vdW-DF2 relaxation of a slab in our DFT code (80 atoms): 58 s on 16 vCPUs (Intel Xeon).", "rev-vdW-DF2 single point on a slab in our DFT code, with a search for lower electronic states, 3 runs (80 to 98 atoms): 70 to 1,173 s each on 16 vCPUs (AMD EPYC, Intel Xeon).", "r²SCAN+rVV10 single point on a slab in our DFT code, with a search for lower electronic states, 2 runs (80 to 98 atoms): 261 to 305 s each on 16 vCPUs (AMD EPYC).", "optB88-vdW single point on a slab in our DFT code, with a search for lower electronic states, 2 runs (80 to 98 atoms): 65 to 115 s each on 16 vCPUs (AMD EPYC, Intel Xeon).", "RPBE single point on a slab in our DFT code, with a search for lower electronic states, 2 runs (80 to 98 atoms): 49 to 145 s each on 16 vCPUs (AMD EPYC, Intel Xeon).", "searches for saddles and their ends with a learned potential, and not DFT (98 atoms): 38 s on one shared H100.", "rev-vdW-DF2 force constants of an adsorbate by finite differences in our DFT code, 3 runs (98 atoms): 948 to 1,754 s each on 16 vCPUs (AMD EPYC, Intel Xeon)."]}